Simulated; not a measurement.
{"formula": "CsTl2F3", "space_group": "Pmc2_1", "property": "electric field gradients and quadrupole couplings", "method": {"name": "r²SCAN+rVV10", "program": "dft", "known_error": "In our tests on 74 crystals, 83 quadrupole couplings of various elements lay typically 10% from the measured ones, and within 25% four times in five, though small ones can be far off."}, "notes": ["The gradients are for atoms at rest. Vzz is the tensor's principal value of largest size. A coupling is the size of eQVzz/h, for the isotope's tabulated quadrupole moment Q (Stone, IAEA, INDC(NDS)-0833, 2021). A site's number counts its element's sites in the structure's order.", "Spin–orbit coupling is left out, which can move the gradients at and beside Tl. In our tests it moved some heavy elements' by next to nothing, and Bi's in Bi₂Se₃ by over half.", "We haven't compared a gradient at Tl1 and Tl2 with measurement, so the known error doesn't cover it.", "The remaining notes are on the crystal's structure and ground state.", "Without spin–orbit coupling, the gap in r²SCAN+rVV10 of a halide of Tl or Pb is typically about 10% too narrow.", "With spin–orbit coupling a gap in r²SCAN+rVV10 is usually too narrow, so it needn't be nearer the real one than the gap without."], "caution": "Some of these results are doubtful; see the notes after them.", "structure": {"cell": {"a": 3.666, "b": 10.257, "c": 7.396}, "sites": [["Cs", "2a", 0, 0.0251, 0], ["Tl", "2a", 0, 0.3238, 0.3196], ["Tl", "2b", 0.5, 0.3639, 0.7731], ["F", "2a", 0, 0.3284, -0.0061], ["F", "2b", 0.5, 0.168, 0.2697], ["F", "2b", 0.5, 0.1438, 0.7272]], "relaxed_in": "r²SCAN+rVV10", "starting_structure": "a calculated one from the Alexandria database"}, "values": {"sites": {"Cs": {"Vzz_1e21_V_per_m2": -5.53, "asymmetry": 0.86, "Vzz_axis": "at 42° to its shortest bond (to F)", "isotope": "133Cs", "quadrupole_coupling_size_MHz": 0.459, "highest_NQR_line_MHz": 0.09}, "Tl1": {"Vzz_1e21_V_per_m2": -12.6, "asymmetry": 0.73}, "Tl2": {"Vzz_1e21_V_per_m2": -24.5, "asymmetry": 0.0}, "F1": {"Vzz_1e21_V_per_m2": -4.45, "asymmetry": 0.69}, "F2": {"Vzz_1e21_V_per_m2": -3.47, "asymmetry": 0.89}, "F3": {"Vzz_1e21_V_per_m2": 4.55, "asymmetry": 0.04}}}, "ground_state": {"method": "r²SCAN+rVV10", "program": "dft", "energy_above_hull_meV_per_atom": 35, "magnetic_order": "none"}, "notes_on_the_results": {"notes": ["Where the asymmetry is near 1, Vzz's sign and axis say little.", "The remaining notes are on the crystal's structure and ground state.", "The crystal's relaxation moved far from the starting structure."]}, "run_times": {"this_property": ["r²SCAN+rVV10 single point with electric field gradients (12 atoms, 144 k-points): 30 s on 4 vCPUs (Intel Xeon)."]}}